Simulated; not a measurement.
{"formula": "Y3PdAl3Si2", "space_group": "P-62m", "property": "phonon-limited electrical resistivity", "method": {"name": "Harmonic phonons and their coupling to the electrons by linear response in r²SCAN, without spin–orbit coupling, and then the Boltzmann equation, whose result our own script scales to the converged plasma energy", "program": "dft", "known_error": "In our tests it gave 0.35 to 1.6 times the measured resistivities of 37 compounds, and typically 0.85 times."}, "notes": ["The mesh of phonons stands for a supercell 13 Å wide. The electrons' smearing of 0.4 eV, with which the phonons were calculated, can hide a weak charge-density wave. For the sums over the Fermi surface, the phonons and their coupling were interpolated onto a much denser mesh.", "The resistivity that is given without an axis is the inverse of the conductivity's mean over directions, the mean free path is a mean too, and the plasma energy a root mean square.", "The wire is a square one along the best of three directions at right angles, whose walls scatter every electron diffusely. Wires in other directions may differ: in our two tests on cubic metals, they gave up to 7% more in NiAl, and about twice as much in ReO₃.", "In our tests on 20 superconductors, λ in r²SCAN was typically 1.5 times the value inferred from experiment."], "caution": "Some of these results are doubtful; see the notes after them.", "structure": {"cell": {"a": 6.884, "c": 4.252}, "sites": [["Y", "3f", 0.4174, 0, 0], ["Pd", "1a", 0, 0, 0], ["Al", "3g", 0.7632, 0, 0.5], ["Si", "2d", "1/3", "2/3", 0.5]], "relaxed_in": "r²SCAN", "starting_structure": "a calculated one from the Open Quantum Materials Database"}, "values": {"resistivity_300K_microohm_cm": 49, "resistivity_by_axis_300K_microohm_cm": {"a": 44, "c": 63}, "resistivity_rise_300K_percent_per_K": 0.38, "resistivity_77K_microohm_cm": 6.0, "resistivity_of_8nm_wire_along_best_of_three_axes_300K_microohm_cm": 63, "current_weighted_mean_free_path_300K_nm": 6.1, "drude_lifetime_300K_fs": 10, "electronic_thermal_conductivity_by_wiedemann_franz_300K_W_per_m_K": 15, "plasma_energy_eV": 3.1, "plasma_energy_by_axis_eV": {"a": 3.3, "c": 2.7}, "root_mean_square_fermi_speed_1e6_m_per_s": 0.45, "states_of_both_spins_at_fermi_level_per_eV_per_atom": 0.36, "electron_phonon_coupling_lambda": 0.46, "transport_electron_phonon_coupling": 0.43, "phonon_energy_below_which_half_of_the_transport_coupling_lies_meV": 20, "phonon_energy_below_which_half_of_the_resistivity_at_77K_lies_meV": 16}, "ground_state": {"method": "r²SCAN", "program": "dft", "energy_above_hull_meV_per_atom": 0, "magnetic_order": "none"}, "notes_on_the_results": {"notes": ["In μΩ cm, the resistivity is 1207 times the transport coupling, λ_tr, over the square of the plasma energy in eV, times 0.93 for how fully 300 K excites the phonons, and times 0.98 for the rest: the current favours the states that scatter least, and the bands change within kT of the Fermi level. The rise with temperature and the value at 77 K are by Ziman's formula, which at 77 K lay 10 to 80% above the full Boltzmann equation in our tests.", "The mean free path isn't scaled to the converged plasma energy, and its convergence with the mesh for the Fermi surface wasn't checked. With an eighth of the points on the mesh for the Fermi surface, the resistivity comes out within 1%, and the wire's differs by under 1%. The full mesh's density of states is within 3% of the converged one. The phonons' own mesh wasn't refined. At q = (0, 0, 0.5) and q = (0.5, 0, 0.5) in the reciprocal axes of the cell that is given, where a distortion would double the primitive cell, the phonons are merely interpolated, so an instability there could be missed."]}, "run_times": {"this_property": ["r²SCAN single point, 2 runs (9 atoms): 13 s (96 k-points) and 27 s (588 k-points) on 4 vCPUs (Intel Xeon).", "r²SCAN relaxation (9 atoms, 324 k-points, 3 steps): 23 s on 4 vCPUs (Intel Xeon).", "r²SCAN DFPT electron–phonon coupling with its ground state, Boltzmann resistivity and Eliashberg equations (9 atoms, 324 k-points, 12-point q-mesh, 6,144-point fine k- and q-mesh): 6.0 min on 60 vCPUs (Intel Xeon).", "Together these used 6.1 vCPU-hours."]}}